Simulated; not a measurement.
{"formula": "Ag3CuSb3Se8", "space_group": "R-3m", "property": "relaxed structure and formation energy", "method": {"name": "r²SCAN", "program": "dft", "known_error": "On compounds other than oxides and halides in our tests, it missed measured formation enthalpies by 0.06 eV per atom and volumes by 1.6% on average. Its competing phases and elements may have used any of our builds. Put on one zero, their energies agreed within 0.13 meV per atom in nine of ten, but about one magnetic run in fifty ended in another state."}, "notes": ["A learned potential took the relaxation's first steps, and DFT finished it. No distortion of lower symmetry was looked for, except any that an order of spins or orbitals brings, so the crystal may be unstable against one.", "The values with spin–orbit coupling rest on a further run, with no atom moved and the spins started along c. All the others leave it out.", "The hull is built from a list of measured and predicted phases of these elements, in the same method. Most of those were relaxed by a learned potential and then loosely by DFT, which in a few left the potential's cell as it was.", "In our tests the cohesive energies of 22 transition metals missed by 0.4 eV per atom on average, and a compound carries its elements' errors in proportion.", "The states at the Fermi level are averaged over about 0.1 eV.", "A label such as Se1 counts that element's sites, in the structure's order.", "The formation energy is relative to fcc Ag, fcc Cu, rhombohedral Sb and trigonal Se.", "Our list of phases has no other structure of this formula, so none was compared.", "r²SCAN can give a metal moments that are too large, or that the real one lacks, and can choose the wrong order."], "structure": {"cell": {"a": 7.9, "c": 19.666}, "sites": [["Ag", "9d", 0.5, 0, 0.5], ["Cu", "3a", 0, 0, 0], ["Sb", "9e", 0.5, 0, 0], ["Se", "6c", 0, 0, 0.2481], ["Se", "18h", 0.1542, 0.8458, 0.079]], "relaxed_in": "r²SCAN", "before_relaxation": {"source": "a calculated one from the Alexandria database", "space_group": "R-3m", "cell": {"a": 7.985, "c": 19.802}, "sites": [["Ag", "9d", 0.5, 0, 0.5], ["Cu", "3a", 0, 0, 0], ["Sb", "9e", 0.5, 0, 0], ["Se", "6c", 0, 0, 0.2481], ["Se", "18h", 0.1512, 0.8488, 0.0783]]}}, "values": {"formation_energy_eV_per_atom": -0.156, "energy_above_hull_meV_per_atom": 66, "cohesive_energy_eV_per_atom": 2.85, "band_gap_eV": 0.0, "states_at_fermi_level_per_eV_per_atom": 0.37, "unenhanced_sommerfeld_coefficient_mJ_per_K2_per_mol_of_atoms": 0.86, "density_g_per_cm3": 6.49, "volume_Å3_per_atom": 23.62, "magnetic_order": "ferromagnetic", "kind_of_order_is_decided_in_this_method": true, "net_moment_μB_per_formula_unit": 1.27, "formation_energy_with_spin_orbit_eV_per_atom": -0.15, "band_gap_with_spin_orbit_eV": 0.0, "states_at_fermi_level_with_spin_orbit_per_eV_per_atom": 0.37, "dimensions_of_bonding": 3, "is_polar": false, "nearest_neighbours_Å": {"Cu–Se": 2.62, "Ag–Se": 2.79, "Sb–Se": 2.83}, "neighbours": {"Ag": "6 Se at 2.79 Å [AgSe₆ octahedron, angles 82 to 98°]", "Cu": "6 Se at 2.62 Å [CuSe₆ octahedron]", "Sb": "6 Se at 2.83 Å [SbSe₆ octahedron, angles 83 to 97°]", "Se1": "3 Ag at 2.79 Å and 3 Sb at 2.83 Å", "Se2": "1 Cu at 2.62 Å, 2 Ag at 2.79 Å and 2 Sb at 2.83 Å"}, "shortest_distances_of_other_pairs_Å": {"Ag–Ag": 3.95, "Cu–Sb": 3.95, "Sb–Sb": 3.95, "Ag–Cu": 3.99, "Ag–Sb": 3.99}, "lowest_mixture_of_other_formulas": [{"formula": "AgSbSe2", "space_group": "C2/c", "share_of_atoms": 0.622, "formation_energy_eV_per_atom": -0.242, "structure_is_by_analogy": true}, {"formula": "AgSe2", "space_group": "Pnnm", "share_of_atoms": 0.133, "formation_energy_eV_per_atom": -0.088, "structure_is_by_analogy": true}, {"formula": "CuSe", "space_group": "P-3m1", "share_of_atoms": 0.133, "formation_energy_eV_per_atom": -0.203, "structure_is_from": "our own calculations"}, {"formula": "Sb2Se3", "space_group": "Pnma", "share_of_atoms": 0.111, "formation_energy_eV_per_atom": -0.287, "structure_is_from": "the Materials Project"}], "energy_above_that_mixture_meV_per_atom": 66}, "notes_on_the_results": {"notes": ["Through its 6 Se, Ag shares edges with 4 Ag, 2 Cu and 4 Sb, and corners with 6 Sb. Through its 6 Se, Cu shares edges with 6 Ag and 6 Sb. Through its 6 Se, Sb shares edges with 4 Ag, 2 Cu and 4 Sb, and corners with 6 Ag."]}, "run_times": {"relaxation_and_ground_state": ["The learned potential PET-MAD, first guess at the structure, which DFT may not use (15 atoms): 14 s on 4 vCPUs (Intel Xeon).", "r²SCAN single point, 6 runs (15 atoms): from 9 s (3×3×3 k-mesh, spin-polarised) to 36 s (50 k-points, spin-polarised, light settings) on 4 vCPUs, summing to 1.9 min.", "r²SCAN single point, 10 runs: from 9 s (15 atoms, 128 k-points, spin-polarised, light settings) to 5.4 min (60 atoms, 128 k-points, spin-polarised) on 16 vCPUs, summing to 12 min.", "r²SCAN relaxation, 4 runs: from 12 s (15 atoms, 5×5×5 k-mesh, 5 steps) to 3.4 min (30 atoms, 64 k-points, spin-polarised, 11 steps) on 16 vCPUs (Intel Xeon), summing to 7.6 min.", "r²SCAN relaxation, 2 runs (30 atoms, 64 k-points, spin-polarised, 11 steps): 40 to 53 min each on 32 vCPUs (Intel Xeon).", "r²SCAN relaxation (15 atoms, 5×5×5 k-mesh, 4 steps): 3.6 min on 16 vCPUs (Intel Xeon).", "r²SCAN single point (15 atoms, 320 k-points): 94 s on 16 vCPUs (Intel Xeon).", "r²SCAN single point (30 atoms, 147 k-points, spin-polarised): 3.8 min on 32 vCPUs (AMD EPYC).", "r²SCAN single point with band energies (15 atoms, 8×8×8 k-mesh, bands at 90 k-points, spin-polarised): 75 s on 16 vCPUs (Intel Xeon).", "r²SCAN single point with density of states (15 atoms, 4×4×4 k-mesh, 8×8×8 k-mesh for the density of states, spin-polarised): 13 s on 16 vCPUs (AMD EPYC).", "r²SCAN+SOC single point with density of states (15 atoms, 4×4×4 k-mesh, 8×8×8 k-mesh for the density of states): 84 s on 16 vCPUs (Intel Xeon).", "Together these used 59 vCPU-hours."]}}